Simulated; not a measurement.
{"formula": "GaAl2VO6", "space_group": "R3", "property": "Bader charges", "method": {"name": "r²SCAN+U (U = 1 eV on V), with Bader's analysis of the density", "program": "our DFT code", "known_error": "In our tests on over 100 crystals, our DFT code's and VASP's mean charges of an element differed by 0.01 e in the median, and by about 0.3 e at most, in perchlorates, where our DFT code's match a calculation with all the electrons."}, "notes": ["A Bader charge is not an oxidation state: in a salt it's usually smaller, and in an alloy it also counts how the atoms share the space.", "Our own script averages the atoms' charges, and gives any maximum of the density on a bond between two like atoms of a non-metal or metalloid to those atoms.", "The remaining notes are on the crystal's structure and ground state.", "In our tests on oxides, the gap in r²SCAN with a U missed measured ones by 0.5 eV on average, and was about as often too wide as too narrow.", "r²SCAN+U can choose the wrong magnetic order, or give one to a crystal that really has none."], "values": {"mean_charges_e": {"Ga": 2.0, "Al": 2.59, "V": 1.95, "O": -1.52}, "mean_basin_volumes_Å3": {"Ga": 7.1, "Al": 3.2, "V": 7.8, "O": 11.8}}, "structure": {"cell": {"a": 4.907, "c": 13.226}, "sites": [["Ga", "3a", 0, 0, 0], ["Al", "3a", 0, 0, 0.2067], ["Al", "3a", 0, 0, 0.71], ["V", "3a", 0, 0, 0.5021], ["O", "9b", 0.0366, 0.6849, 0.2761], ["O", "9b", 0.0447, 0.353, 0.7755]], "relaxed_in": "r²SCAN+U (U = 1 eV on V)", "starting_structure": "a calculated one from the Alexandria database"}, "ground_state": {"method": "r²SCAN+U", "program": "our DFT code", "energy_above_hull_meV_per_atom": 38, "magnetic_order": "antiferromagnetic"}, "run_times": {"this_property": ["Our DFT code, r²SCAN+U single point with Bader charges (20 atoms, 216 k-points, spin-polarised): 45 s on 16 vCPUs (AMD EPYC)."]}}